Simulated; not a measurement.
{"formula": "FeV3S6", "space_group": "P6_322", "property": "magnetic ground state among collinear orders", "method": {"name": "r²SCAN", "program": "dft", "known_error": "On metals of V to Ni other than oxides and halides in our tests, it told rightly whether a magnet has a net moment or is an antiferromagnet in 82 of 96, made strong magnets' net moments 14% too large on average, and gave moments to 13 of 22 that have no magnetic order. Its competing phases and elements may have used any of our builds. Put on one zero, their energies agreed within 0.13 meV per atom in nine of ten, but about one magnetic run in fifty ended in another state."}, "notes": ["The moments are spins alone, and a site's is that within a sphere whose radius is about 0.4 of its atom's shortest bond.", "A label such as V1 counts that element's sites, in the structure's order.", "Plain r²SCAN's moments in the antiferromagnetic metals that we tested were about right where the measured ones are large, but 1 to 2 μB too high where those are about 2 μB or less. Plain r²SCAN also gives moments, small or large, to many metals that have no magnetic order.", "Without a U, r²SCAN can turn an insulating sulfide or selenide with moments into a metal, as r²SCAN did GaV₄S₈ in our tests, though most such metals had no gap in HSE06 either."], "caution": "Some of these results are doubtful; see the notes after them.", "values": {"magnetic_order": "antiferromagnetic", "kind_of_order_is_decided_in_this_method": true, "net_moment_μB_per_formula_unit": 0.0, "site_moments_μB": {"Fe": [3.15, -3.15], "V1": [0.75, -0.75], "V2": [0.56, -0.56], "S": [0.05, -0.05, 0.0]}, "list_of_orders": [{"order": "the ground state's order (spins opposed in 2/3 of the Fe–Fe pairs at 5.57 Å and 2/3 at 6.84 Å)", "energy_meV_per_magnetic_atom": -44}, {"order": "spins opposed in 2/3 of the Fe–Fe pairs at 5.57 Å and 1/3 at 6.84 Å (0.6 to 0.9 μB on V)", "energy_meV_per_magnetic_atom": -43}, {"order": "parallel spins on Fe with V1 opposed", "energy_meV_per_magnetic_atom": -5.5}, {"order": "spins opposed in none of the Fe–Fe pairs at 5.57 Å and all at 6.84 Å", "energy_meV_per_magnetic_atom": -4.4}, {"order": "parallel spins (0.2 μB on V)", "energy_meV_per_magnetic_atom": 0}]}, "structure": {"cell": {"a": 5.571, "c": 12.077}, "sites": [["Fe", "2c", "1/3", "2/3", 0.25], ["V", "2a", 0, 0, 0], ["V", "4f", "1/3", "2/3", 0.5033], ["S", "12i", 0.0023, 0.3352, 0.3789]], "relaxed_in": "r²SCAN", "starting_structure": "a guess, made by putting other elements into another crystal's structure, and relaxing or resizing it with learned potentials"}, "ground_state": {"method": "r²SCAN", "program": "dft", "energy_above_hull_meV_per_atom": 59}, "notes_on_the_results": {"notes": ["By their coarse meshes of k-points, the list's energies can be several meV off.", "Another structure of this formula, one from the Materials Project in space group R-3, lies 10 meV per atom below the crystal.", "Spins are parallel out to 3.06 Å, and opposed in 2/3 of the V1–V2 pairs at 3.22 Å and in 2/3 of the V2–V2 pairs at 3.22 Å. The spins form alternating (110) layers, 2.8 Å apart.", "This is the lowest state found from 65 collinear starts. The list's distances and energies, per Fe or V atom, are from rougher runs with fewer k-points, on one structure close to the final one. With the two compared states relaxed and with the full k-points, this state lies 42 meV per Fe or V atom below parallel spins. The list leaves out further states, from −39 up.", "By our own fit to the orders' energies, the Fe–Fe pairs at 5.57 Å favour opposed spins, yet this order has 1/3 of them parallel. So a non-collinear order, which this search leaves out, is likely to be lower.", "In its magnetic order, a distortion strains the crystal by up to 0.3% and shifts atoms by up to 0.03 Å, which is averaged out in the structure that is given. Before that averaging, Fe has 6 S (2 at 2.40, 2 at 2.42 and 2 at 2.43 Å)."]}}